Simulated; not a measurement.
{"formula": "Zr6CoSn2", "space_group": "P-62m", "property": "orbital make-up of the electronic states", "method": {"name": "r²SCAN, with Löwdin's projections of the states", "program": "our DFT code", "known_error": "In our tests on 61 crystals, our DFT code and VASP agreed within 0.05 eV on a centre and 1 point on a share nine times in ten, but another choice of orbitals often changes a share by 10 to 60% of itself, and typically moves a centre by 0.1 eV, or by 0.3 for an early metal's d and 0.7 for a metal's p."}, "notes": ["Our DFT code projects the states on free atoms' orbitals, made orthogonal by Löwdin's method, and our own script averages over energy, so counts and shares are approximate.", "A shell's centre is the mean energy of the middle 80% of its filled states, over all its element's atoms, and its marks are the means around their 10% and 90% points. Its count includes its share of the bonds, so a formally empty shell has one too.", "Energies are from the Fermi level, and states are counted down to −12 eV, or −17 for Zr 4d, Sn 5s and Sn 5p. A shell may have gaps between its marks, so its centre is a mean and needn't be a level. Weight in a distant band can pull a mark far out, and the centre too.", "Densities of states are of both spins, and are converged to about 5%, except beside narrow peaks and in dips. Those at the Fermi level are averaged over about 0.1 eV, so beside a steep edge they take in its tail.", "The rest of the states lies in shells that aren't named, such as most elements' outer s, or in no orbital, as between the atoms. Most metals' empty p shells aren't projected on, so their neighbours' counts and shares take in part of that weight.", "These states are calculated without spin–orbit coupling, which would split Sn 5p."], "structure": {"cell": {"a": 7.998, "c": 3.479}, "sites": [["Zr", "3f", 0.3962, 0, 0], ["Zr", "3g", 0.7602, 0, 0.5], ["Co", "1a", 0, 0, 0], ["Sn", "2d", "1/3", "2/3", 0.5]], "relaxed_in": "r²SCAN", "starting_structure": "a calculated one from the Materials Project"}, "values": {"filled_shells": {"Zr 4d": {"electrons_per_atom": 3.1, "centre_eV": -1.52, "lower_mark_eV": -3.8, "upper_mark_eV": -0.2}, "Co 3d": {"electrons_per_atom": 7.9, "centre_eV": -1.99, "lower_mark_eV": -2.7, "upper_mark_eV": -0.9}, "Sn 5s": {"electrons_per_atom": 1.3, "centre_eV": -7.84, "lower_mark_eV": -8.9, "upper_mark_eV": -4.8}, "Sn 5p": {"electrons_per_atom": 3.0, "centre_eV": -2.66, "lower_mark_eV": -4.4, "upper_mark_eV": -1.0}}, "states_at_the_fermi_level_per_eV_per_atom": 0.91, "mean_states_per_eV_per_atom_in_ranges_from_the_fermi_level": {"−1.5 to 0 eV": 1.06, "−0.3 to 0 eV": 1.24, "0 to 0.3 eV": 0.74, "0 to 1.5 eV": 0.79}, "shares_at_the_fermi_level_percent": {"Zr 4d": 73, "Co 3d": 9, "Sn 5p": 5, "the rest": 12}, "states_at_the_fermi_level_per_eV_per_atom_of_its_element": {"Zr 4d": 1.0, "Co 3d": 0.75, "Sn 5s": 0.01, "Sn 5p": 0.22}}, "ground_state": {"method": "r²SCAN", "program": "our DFT code", "energy_above_hull_meV_per_atom": 0, "magnetic_order": "none"}, "notes_on_the_results": {"notes": ["Within 1.5 eV of the Fermi level the density of states, per eV and atom and averaged over about 0.1 eV, is highest (1.35) at +1.40 eV. Within 1.5 eV of the Fermi level it is lowest (0.63) at +1.00 eV."]}, "run_times": {"this_property": ["Our DFT code, r²SCAN single point with density of states (9 atoms, 250 k-points, 1,900-point k-mesh for the density of states): 28 s on 16 vCPUs (AMD EPYC)."]}}